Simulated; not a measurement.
{"formula": "In2SeS2", "space_group": "P-3m1", "property": "Bader charges", "method": {"name": "r²SCAN+rVV10, with Bader's analysis of the density", "program": "our DFT code", "known_error": "In our tests on over 100 crystals, our DFT code's and VASP's mean charges of an element differed by 0.01 e in the median, and by about 0.3 e at most, in perchlorates, where our DFT code's match a calculation with all the electrons."}, "notes": ["A Bader charge is not an oxidation state: in a salt it's usually smaller, and in an alloy it also counts how the atoms share the space.", "Our own script averages the atoms' charges, and gives any maximum of the density on a bond between two like atoms of a non-metal or metalloid to those atoms."], "caution": "The crystal's structure or ground state is in some doubt; see the notes after the results.", "values": {"mean_charges_e": {"In": 1.35, "Se": -0.97, "S": -0.87}, "mean_basin_volumes_Å3": {"In": 16.1, "Se": 27.7, "S": 29.2}}, "structure": {"cell": {"a": 3.854, "c": 9.186}, "sites": [["In", "2d", "1/3", "2/3", 0.2049], ["Se", "1a", 0, 0, 0], ["S", "2d", "1/3", "2/3", 0.6649]], "relaxed_in": "r²SCAN+rVV10", "starting_structure": "a calculated one from the Alexandria database"}, "ground_state": {"method": "r²SCAN+rVV10", "program": "our DFT code", "energy_above_hull_meV_per_atom": 35, "magnetic_order": "none"}, "notes_on_the_results": {"notes": ["The remaining notes are on the crystal's structure and ground state.", "The crystal's relaxation moved far from the starting structure.", "The crystal's relaxation began in space group C2/m with 10 atoms in the primitive cell, and ended within 0.03 Å of the higher symmetry of space group P-3m1.", "At its size, the gap in r²SCAN+rVV10 is typically 20 to 40% too narrow, by our tests, and can be under half the real one."]}, "run_times": {"this_property": ["Our DFT code, r²SCAN+rVV10 single point with Bader charges (5 atoms, 400 k-points): 11 s on 4 vCPUs (AMD EPYC)."]}}